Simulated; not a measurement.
{"formula": "Hf2Ga3", "space_group": "Fdd2", "property": "surface energy and work function", "of": {"face": "(1 1 1)", "terminations": ["Ga, with Ga at 0.36 Å and Hf at 0.60 Å beneath it as cut", "HfGa, with Hf at 0.66 Å beneath it as cut"]}, "method": {"name": "r²SCAN on a slab", "program": "dft", "known_error": "In our r²SCAN tests, work functions were 0.2 eV too low on average and up to 0.7 (37 faces of 16 crystals), and five elements' mean surface energies within 21% of measurement; compounds' are untested."}, "notes": ["The surface stress is rough: in our test on one face of a metal, it went from 0.8 to 1.9 N/m with the mesh and the thickness.", "The slab's two sides differ, so its energy and stress are their means, and any pair of numbers is in the order of the terminations.", "The slab is bare and stoichiometric. A learned potential (PET-OMat) chose its cut and starting positions, from which r²SCAN relaxed it, with its middle held. A reconstruction may have been missed, and no other thickness was tried.", "The values leave out spin–orbit coupling."], "values": {"mean_surface_energy_J_per_m2": 1.8, "work_function_eV": [4.3, 4.26], "mean_tensile_surface_stress_averaged_over_directions_N_per_m": 1.9, "outer_atoms_move_out_from_slab_middle_A": [{"Ga": -0.19}, {"Ga": 0.07, "Hf": -0.22}]}, "structure": {"cell": {"a": 9.363, "b": 13.62, "c": 5.449}, "sites": [["Hf", "16b", 0.0689, 0.1977, 0], ["Ga", "8a", 0, 0, 0.1327], ["Ga", "16b", 0.0699, 0.1155, 0.5102]], "relaxed_in": "r²SCAN", "starting_structure": "a measured one from the Crystallography Open Database", "slab": {"atoms": 30, "thickness_A": 13.4, "surface_cell": {"a": 5.42, "b": 7.33, "gamma": 100.8}}}, "ground_state": {"method": "r²SCAN", "program": "dft", "energy_above_hull_meV_per_atom": 0, "magnetic_order": "none"}, "notes_on_the_results": {"notes": ["The cut breaks 30.7 Hf–Ga (2.78 to 3.14 Å), 10.2 Ga–Ga (2.58 to 2.72 Å) and 7.7 Hf–Hf (3.33 to 3.36 Å) bonds per nm², for the two new faces together.", "Another cut of this face gives 1.84 J/m², as the mean of its two sides."]}, "run_times": {"this_property": ["The learned potential PET-OMat, first guess at the structure, which DFT may not use (10 atoms): 14 s on 4 vCPUs (AMD EPYC).", "The learned potential PET-OMat, screening and relaxations of candidate slabs, 4 runs (at most 112 atoms): from 35 s (1 face) to 3.5 min (12 faces) on 16 vCPUs (AMD EPYC), summing to 6.1 min.", "r²SCAN relaxation in a fixed cell, 5 runs (cell with vacuum): from 67 s (30 atoms, 35 k-points, 5 steps) to 1.9 min (40 atoms, 28 k-points, 6 steps) on 16 vCPUs (AMD EPYC), summing to 7.3 min.", "r²SCAN single point, 9 runs: from 22 s (10 atoms, 10×10×10 k-mesh) to 1.8 min (30 atoms, 80 k-points, cell with vacuum) on 16 vCPUs (AMD EPYC), summing to 11 min.", "Together these used 6.6 vCPU-hours.", "These runs were for 5 cuts of its faces together."]}}